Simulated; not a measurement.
{"property": "how strain changes a point defect's energies", "host": "fcc Rh", "formula": "Rh", "defect": "Y on a site of Rh", "symbol": "Y_Rh", "method": "Plane-wave PAW DFT, in a supercell of 108 sites with 6×6×6 k-points, Methfessel–Paxton smearing of 0.2 eV and the defect's own symmetry, at 0 K and without vibrations, dispersion or spin–orbit coupling. It started on that site and was rattled and relaxed, and no other site was searched. PBEsol relaxed the atoms to 0.005 eV/Å without strain, and to 0.01 at each strain of the series. r²SCAN and RPBE each moved the atoms again, without strain. Each method has its own lattice and elastic constants, and its cutoff's middle is 390 eV in PBEsol, 450 eV in r²SCAN and 390 eV in RPBE. Each relaxed cell was searched for lower electronic states of that symmetry. A strained one starts from the unstrained structure and magnetic order, so another form may come lower under strain. Dipoles come from the stress less the perfect supercell's, averaged over the defect's own symmetry.", "known_error": "On about 4×4×4 k-points the main method (PBEsol, or RPBE in Fe, Co and Ni) missed 63 measured volumes of solutes and vacancies in elemental metals by just over 25% of their mean size on average, with every clear sign right, which narrowly fails a mark that was set beforehand. It was worst in iron and for both vacancies that were checked, whose contractions came out about twice the measured ones. No compound was checked. The series' departures from straight lines depend on the k-mesh, and are unsure.", "definitions": "Strain and stress are positive in tension. The conventional cell's a lies along x and its b in the plane of x and y, and tensors are listed as xx, yy, zz, yz, xz and xy. The elastic dipole is minus the formation energy's slope in the strain, with the atoms' chemical potentials fixed. The relaxation volume is that energy's slope in the pressure, where 1 Å³ is 6.24 meV/GPa. It's the crystal's change of volume at a fixed number of sites. An atom's listed neighbours are only its nearest, and may leave out bonds that are over about a tenth longer. Under biaxial strain the crystal is a film on the named plane with a free face, and under uniaxial stress a bar along the named direction with free sides, both by linear elasticity.", "notes": [], "host_crystal": {"space_group": "Fm-3m", "a_b_c_Å": {"PBEsol": [3.78, 3.78, 3.78], "r²SCAN": [3.8, 3.8, 3.8], "RPBE": [3.853, 3.853, 3.853]}, "volume_per_atom_Å3": {"PBEsol": 13.5, "r²SCAN": 13.72, "RPBE": 14.3}, "bulk_modulus_GPa": {"PBEsol": 296, "r²SCAN": 282, "RPBE": 239}, "elastic_constants_in_PBEsol_GPa": {"C11": 473, "C12": 208, "C44": 214}}, "structure_in_PBEsol": {"point_group_within_0.04_Å": "m-3m", "in_words": "One Y has 12 Rh at 2.74 Å, and lies on a site of Rh, which in the perfect crystal has 12 neighbours at a mean 2.67 Å.", "nearest_atoms_Å": ["Y 0.00 0.00 0.00", "Rh 1.94 1.94 0.00", "Rh 1.94 0.00 1.94", "Rh 1.94 0.00 -1.94", "Rh -1.94 1.94 0.00", "Rh -1.94 -1.94 0.00", "Rh 0.00 -1.94 -1.94", "Rh -1.94 0.00 1.94", "Rh 0.00 1.94 1.94", "Rh 0.00 -1.94 1.94", "Rh 1.94 -1.94 0.00", "Rh -1.94 0.00 -1.94", "Rh 0.00 1.94 -1.94"]}, "Bader_charges_and_volumes_in_PBEsol": "Y +1.46 e and 11.6 Å³", "elastic_dipole_eV": {"PBEsol": [16.4, 16.4, 16.4, 0.0, 0.0, 0.0], "r²SCAN": [16.8, 16.8, 16.8, 0.0, 0.0, 0.0], "RPBE": [15.2, 15.2, 15.2, 0.0, 0.0, 0.0]}, "relaxation_volume_Å3": {"PBEsol": 8.9, "r²SCAN": 9.5, "RPBE": 10.2}, "slopes_of_the_formation_energy": {"meV_per_%_of_biaxial_strain": {"(1 1 1)": {"PBEsol": -241, "r²SCAN": -245, "RPBE": -225}}, "meV_per_%_of_strain_under_uniaxial_stress": {"[1 0 0]": {"PBEsol": -64, "r²SCAN": -65, "RPBE": -61}}}, "agreement_of_the_methods": "Each of the defect's volumes and slopes has 3 methods. Of the 3 that aren't close to zero, they agree on every sign, and their range is a median 8% of the largest size.", "series_in_PBEsol": {"hydrostatic_pressure": {"volume_change_%": [-1.5, 0.0, 1.5], "pressure_GPa": [4.63, 0.0, -4.26], "defect": {"change_in_formation_energy_meV": [247, 0, -244], "mean_distance_from_Y_to_its_12_nearest_Rh_Å": [2.723, 2.74, 2.757]}}, "biaxial_strain_on_(1 1 1)": {"strain_%": [-2.0, -1.0, 0.0, 1.0, 2.0], "stress_GPa": [-14.8, -6.96, 0.0, 6.14, 11.53], "volume_change_per_unit_strain": 1.47, "defect": {"change_in_formation_energy_meV": [480, 240, 0, -241, -485], "mean_distance_from_Y_to_its_12_nearest_Rh_Å": [2.708, 2.724, 2.74, 2.757, 2.776]}}, "uniaxial_stress_along_[1 0 0]": {"strain_%": [-1.0, 0.0, 1.0], "stress_GPa": [-3.49, 0.0, 3.43], "volume_change_per_unit_strain": 0.39, "defect": {"change_in_formation_energy_meV": [61, 0, -66], "mean_distance_from_Y_to_its_12_nearest_Rh_Å": [2.736, 2.74, 2.745]}}}, "run_times": ["PBEsol relaxation, in the DFT code (108 atoms): 60 s on 32 vCPUs (AMD EPYC).", "PBEsol relaxation and search for lower states of the perfect supercell, in the DFT code (108 atoms): 90 s on 32 vCPUs (AMD EPYC).", "PBEsol relaxation and search for lower states, in the DFT code (108 atoms): 254 s on 32 vCPUs (Intel Xeon).", "PBEsol relaxations and searches for lower states under strain of the perfect supercell, in the DFT code, 3 runs (108 atoms): 235 to 547 s each on 32 vCPUs (AMD EPYC).", "PBEsol relaxations and searches for lower states under strain, in the DFT code, 3 runs (108 atoms): 564 to 1,407 s each on 32 vCPUs (AMD EPYC, Intel Xeon).", "r²SCAN relaxation and search for lower states of the perfect supercell, in the DFT code (108 atoms): 166 s on 32 vCPUs (AMD EPYC).", "r²SCAN relaxation and search for lower states, in the DFT code (108 atoms): 488 s on 32 vCPUs (Intel Xeon).", "RPBE relaxation and search for lower states of the perfect supercell, in the DFT code (108 atoms): 82 s on 32 vCPUs (AMD EPYC).", "RPBE relaxation and search for lower states, in the DFT code (108 atoms): 266 s on 32 vCPUs (Intel Xeon)."]}